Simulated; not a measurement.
{"formula": "Sr2NiTaO6", "space_group": "Fm-3m", "property": "band gap", "method": {"name": "HSE06, without phonons or spin–orbit coupling", "program": "dft", "known_error": "In our tests HSE06 and r²SCAN disagreed on which magnets are half-metals, as on Co₂MnSi and Co₂FeSi, and we have no test of one spin's gap against measurement."}, "notes": ["HSE06 exaggerates a metal's splitting of the spins, and can make a half-metal of one that really has no such gap, or no moments.", "The calculation keeps the crystal's symmetry, so it could miss a gap that needs orbitals or charges to order, or atoms to pair.", "The remaining notes are on the crystal's structure and ground state.", "r²SCAN+U can choose the wrong magnetic order, or give one to a crystal that really has none."], "caution": "The crystal's structure or ground state is in some doubt; see the notes after the results.", "values": {"band_gap_eV": 0.0, "gap_of_one_spin_eV": 4.48, "sizes_of_the_largest_moments_within_atomic_spheres_μB": {"Ni": 1.22}}, "structure": {"cell": {"a": 7.855}, "sites": [["Sr", "8c", 0.25, 0.25, 0.25], ["Ni", "4a", 0, 0, 0], ["Ta", "4b", 0.5, 0.5, 0.5], ["O", "24e", 0.2496, 0, 0]], "relaxed_in": "r²SCAN+U (U = 2.4 eV on Ni)", "starting_structure": "a calculated one from the Alexandria database"}, "ground_state": {"method": "r²SCAN+U", "program": "dft", "energy_above_hull_meV_per_atom": 32, "band_gap_eV": 0.0, "band_gap_with_spin_orbit_eV": 0.0, "magnetic_order": "ferromagnetic", "kind_of_order_is_decided_in_this_method": false}, "notes_on_the_results": {"notes": ["It is a half-metal in HSE06: the minority spin has a gap of 4.48 eV, with the Fermi level about 1.1 eV above the gap's lower edge.", "In r²SCAN+U it is a half-metal too.", "The remaining notes are on the crystal's structure and ground state.", "The magnetic order is undecided, since the lowest states are too close to rank with confidence.", "The Ni ions lie on a symmetry axis and, by a rough count from the net moment, may have their d level partly filled, and no run started from a Jahn–Teller distortion that alternates from ion to ion. So r²SCAN+U could have missed a gap that needs such a distortion, or an order of the orbitals or charges.", "The crystal comes out as a metal with its U, which suits insulators: a U favours moments, and an order of charges or orbitals that would open a gap can be missed."]}, "run_times": {"this_property": ["HSE06 single point with band energies, 2 runs (10 atoms, 5×5×5 k-mesh, bands at 7 k-points, spin-polarised): 47 to 62 s each on 16 vCPUs (Intel Xeon).", "PBEsol+U single point, 6 runs (10 atoms, 3×3×3 k-mesh, spin-polarised): 6 to 10 s each on 4 vCPUs (Intel Xeon), summing to 49 s.", "PBEsol+U search for the lowest filling of the orbitals (10 atoms, 3×3×3 k-mesh, spin-polarised, light settings): 9 s on 4 vCPUs (Intel Xeon).", "Together these used 33 vCPU-minutes."]}}